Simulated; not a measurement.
{"formula": "CaBe2P2", "space_group": "P-3m1", "property": "band gap under pressure", "method": {"name": "r²SCAN, from cells of slightly less and more volume with the shape and atoms relaxed, at 0 K", "program": "dft", "known_error": "In our tests of r²SCAN on nine mostly stiff crystals without moments, the gap's dE/d ln V was on average 1.0 eV from the measured one and its dE/dP 7 meV per GPa, though a soft crystal's error per GPa can be many times that."}, "values": {"gap_slope_with_pressure_meV_per_GPa": -19.0, "gap_slope_with_log_volume_eV": 1.62, "least_direct_gap_slope_with_log_volume_eV": 1.55, "hydrostatic_bulk_modulus_GPa": 85.3}, "structure": {"cell": {"a": 3.742, "c": 6.604}, "sites": [["Ca", "1a", 0, 0, 0], ["Be", "2d", "1/3", "2/3", 0.3777], ["P", "2d", "1/3", "2/3", 0.7158]], "relaxed_in": "r²SCAN", "starting_structure": "a calculated one from the Materials Project"}, "ground_state": {"method": "r²SCAN", "program": "dft", "energy_above_hull_meV_per_atom": 0, "band_gap_eV": 1.0, "magnetic_order": "none"}, "notes_on_the_results": {"notes": ["With 2% less and more volume (steps of 0.02 in ln V), and the shape and atoms relaxed, the pressure changes by +1.77 and −1.64 GPa, which is a bulk modulus of 85.3 GPa. Each 1% of volume changes a by 0.34% and c by 0.32%.", "The r²SCAN gap changes by −33 meV when squeezed and by +32 meV when stretched, so dE/d ln V is 1.62 eV and dE/dP is −19.0 meV per GPa.", "The least direct gap changes by −31 meV when squeezed and by +31 meV when stretched, so its dE/d ln V is 1.55 eV and its dE/dP is −18.2 meV per GPa.", "The remaining notes are on the crystal's structure and ground state.", "At its size, the gap in r²SCAN is typically 20 to 40% too narrow, by our tests, and can be under half the real one."]}, "run_times": {"this_property": ["r²SCAN relaxation in a fixed cell, 5 runs (5 atoms, 576 k-points): from 7 s (1 step) to 10 s (4 steps) on 4 vCPUs (AMD EPYC), summing to 40 s.", "r²SCAN single point with band energies, 3 runs (5 atoms, bands at 38 k-points): from 6 s (144 k-points) to 7 s (375 k-points) on 4 vCPUs (AMD EPYC), summing to 19 s.", "Together these used 3.9 vCPU-minutes."]}}